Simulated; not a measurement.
{"formula": "RbAgTcCl6", "space_group": "P-31c", "property": "effective masses", "method": {"name": "r²SCAN+rVV10 without spin–orbit coupling or phonons, as the bare bands' conductivity masses, averaged over each edge's carriers at 300 K", "program": "The DFT code and BoltzTraP2 26.3.1"}, "notes": ["A carrier's mass is the harmonic mean over directions.", "The distance to the next band is the least at one k-point, among the states within 0.1 eV of the edge.", "The masses are averaged over magnetic domains.", "The moments are held in their order, which a real crystal may have lost at 300 K. Another order, even of nearly the same energy, can halve or double a heavy mass.", "Values are capped at 50 mₑ. A heavier mass is only rough, and the interpolation's noise can make it far too light.", "The remaining notes are on the crystal's structure and ground state.", "Without a U, the gap in r²SCAN+rVV10 of a compound with moments on an open d shell can be several times too narrow.", "r²SCAN+rVV10 can choose the wrong magnetic order, or give one to a crystal that really has none."], "caution": "Some of these results are doubtful; see the notes after them.", "values": {"electron_mass_mₑ": 10, "electron_masses_by_direction_mₑ": {"in the ab plane": 7.3, "along c": 40}, "electron_density_of_states_mass_mₑ": 9.6, "effective_density_of_conduction_states_at_300_K_per_cm3": 7.4e+20, "distance_to_the_next_conduction_band_of_its_spin_eV": 0.0, "hole_mass_mₑ": "over 50", "hole_masses_by_direction_mₑ": {"in the ab plane": 48, "along c": "over 50"}, "hole_density_of_states_mass_mₑ": 23, "effective_density_of_valence_states_at_300_K_per_cm3": 2.7e+21, "distance_to_the_next_valence_band_of_its_spin_eV": 0.0}, "structure": {"cell": {"a": 6.756, "c": 13.534}, "sites": [["Rb", "2b", 0, 0, 0], ["Ag", "2c", "1/3", "2/3", 0.25], ["Tc", "2d", "2/3", "1/3", 0.25], ["Cl", "12i", 0.0408, 0.3904, 0.6485]], "relaxed_in": "r²SCAN+rVV10", "starting_structure": "a calculated one from the Alexandria database"}, "ground_state": {"method": "r²SCAN+rVV10", "program": "dft", "energy_above_hull_meV_per_atom": 69, "magnetic_order": "antiferromagnetic"}, "notes_on_the_results": {"notes": ["Holes: 47.7 mₑ in the ab plane and 320 along c, with a harmonic mean of 67. Their density-of-states mass, with all bands and valleys, is 22.6 mₑ. At the edge's own wavevector, the next band of its spin lies 0.02 eV lower. Among the states within 0.1 eV of the edge, that vertical distance falls to zero.", "The gap of these bands, 1.50 eV, is well under HSE06's, 2.63, so their edges may be other states than the real ones, or have other shapes.", "The magnetic cell is twice as large as the crystal's primitive cell. That folds the bands, so the next band can be the same one, brought from another wavevector.", "A check of the slopes at some points suggests that the interpolation makes the electrons about 9% too heavy."], "on_the_method": {"known_error": "We have no test on magnets or on bands as narrow as its electrons' and holes', whose masses depend strongly on the functional, and whose real carriers often hop as small polarons."}}, "run_times": {"this_property": ["r²SCAN+rVV10 single point with band energies, 7 runs (36 atoms, 54 k-points, spin-polarised): from 51 s (bands at 1 k-point) to 7.6 min (bands at 160 k-points) on 16 vCPUs (Intel Xeon), summing to 35 min.", "BoltzTraP2, band interpolation and Boltzmann transport (36 atoms, 28 bands, 76 irreducible k-points): 4 s on 4 vCPUs (AMD EPYC).", "Together these used 9.4 vCPU-hours."]}}